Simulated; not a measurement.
{"formula": "HoBe13", "space_group": "Fm-3c", "property": "Bader charges", "method": {"name": "r²SCAN, with Bader's analysis of the density", "program": "our DFT code", "known_error": "In our tests on ten compounds of lanthanides with 4f in the core, our DFT code's charge on the lanthanide was 0.03 to 0.08 e higher than VASP's, and no other element's differed by more."}, "notes": ["Sites are numbered by element in the order of the structure's list, and are given only where an element's atoms differ by 0.05 e or more.", "A Bader charge is not an oxidation state: in a salt it's usually smaller, and in an alloy it also counts how the atoms share the space.", "Our own script averages the atoms' charges, and gives any maximum of the density on a bond between two like atoms of a non-metal or metalloid to those atoms.", "Electrons between the atoms, as in an electride, count as an atom's unless the density has a maximum there.", "The remaining notes are on the crystal's structure and ground state.", "Ho is calculated as trivalent, with its 4f electrons held in the core, so their moment and levels are left out. Its PAW file is pslibrary's, regenerated with an added f projector that was set by agreement with VASP."], "values": {"mean_charges_e": {"Ho": 1.51, "Be": -0.12}, "charges_of_unlike_sites_e": {"Be1": -7.49, "Be2": 0.5}, "mean_basin_volumes_Å3": {"Ho": 15.4, "Be": 8.9}}, "structure": {"cell": {"a": 10.161}, "sites": [["Ho", "8a", 0.25, 0.25, 0.25], ["Be", "8b", 0, 0, 0], ["Be", "96i", 0, 0.1141, 0.1766]], "relaxed_in": "r²SCAN", "starting_structure": "a calculated one from the Materials Project"}, "ground_state": {"method": "r²SCAN", "program": "our DFT code", "energy_above_hull_meV_per_atom": 0, "magnetic_order_without_4f_moments": "none"}, "run_times": {"this_property": ["Our DFT code, r²SCAN single point with Bader charges (28 atoms, 7×7×7 k-mesh): 8.3 min on 4 vCPUs (AMD EPYC)."]}}